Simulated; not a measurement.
{"formula": "HgSO4", "space_group": "Pmn2_1", "property": "relaxed structure and ground state", "method": {"name": "PBE", "program": "VASP 6.6.1", "in_general": "The crystal is relaxed with density functional theory in VASP, a plane-wave PAW code, using PBE, a GGA functional, with spin. DFT starts from a learned potential's guess (PET-MAD or PET-OMat) where that lies near the starting structure, and from the starting structure too where the guess goes far. A few collinear magnetic orders are tried wherever a moment survives, and the relaxation keeps the starting symmetry unless such an order lowers it. All this is at 0 K, for perfectly ordered crystals, without zero-point energy, spin–orbit coupling, a Hubbard U or long-range dispersion forces. VASP gives the energies, forces and stresses, and our own optimiser moves the atoms and the cell, with the stress corrected for the finite cutoff."}, "values": {"volume_Å3_per_atom": 13.97, "density_g_per_cm3": 5.88, "formation_energy_eV_per_atom": -0.985, "band_gap_eV": 1.41, "least_direct_gap_eV": 1.66, "magnetic_order": "none"}, "structure": {"cell": {"a": 6.547, "b": 5.038, "c": 5.082}, "sites": [["Hg", "2a", 0, 0.204, 0], ["S", "2a", 0, 0.6846, 0.5052], ["O", "2a", 0, 0.3988, 0.4337], ["O", "2a", 0, 0.7109, 0.7951], ["O", "4b", 0.1794, 0.829, 0.3808]], "relaxed_in": "PBE", "starting_structure": "a measured one from the Crystallography Open Database", "before_relaxation": {"space_group": "Pmn2_1", "cell": {"a": 6.572, "b": 4.778, "c": 4.812}, "sites": [["Hg", "2a", 0, 0.1724, 0], ["S", "2a", 0, 0.6745, 0.4944], ["O", "2a", 0, 0.3709, 0.432], ["O", "2a", 0, 0.7124, 0.7893], ["O", "4b", 0.1791, 0.8104, 0.3561]]}}, "measured": ["Measured at an unlisted temperature: a = 6.572 Å, b = 4.778 Å and c = 4.812 Å (Zeitschrift für Kristallographie 153, 121, 1980; COD 8103528). The relaxed volume is 10.9% larger. In the measured cell, the relaxed fractional coordinates put every atom within 0.16 Å of its measured place."], "notes_on_the_results": {"notes": ["Relaxed HgSO₄: space group Pmn2_1, 12 atoms in the primitive cell, 13.97 Å³ per atom, 5.88 g/cm³", "Neighbours: Hg has 5 O at 2.19 to 2.76 Å [2 more O at 2.95 Å]. S has 4 O (1 at 1.48, 1 at 1.49 and 2 at 1.52 Å). O1 has 1 S at 1.49 Å and 1 Hg at 2.41 Å (S–O–Hg 128°). O2 has 1 S at 1.48 Å and 2 Hg at 2.69 and 2.76 Å. O3 has 1 S at 1.52 Å and 1 Hg at 2.19 Å (S–O–Hg 126°).", "The strongest bonds, judged by their lengths, form layers, and the shortest contact between those is Hg–O at 2.69 Å.", "Formation energy: −0.985 eV per atom, from simple cubic Hg (space group Pm-3m, not its usual form), orthorhombic S₈ (space group Fddd) and O₂ molecules.", "Magnetism: no moments survive from a start with parallel spins.", "Band gap (PBE): 1.41 eV, indirect, from a point near k = (0.42, 0.5, 0) to Γ. The least direct gap is 1.66 eV, at Γ. Here k is in the reciprocal axes of the conventional cell."]}, "run_times": {"this_calculation": ["VASP, PBE single point (12 atoms, 36 k-points, spin-polarised, light settings): 31 s on 16 vCPUs (AMD EPYC).", "The learned potential PET-OMat, finite-difference Hessian to precondition DFT's relaxation, 3 runs (12 atoms): 8 to 10 s each on 4 vCPUs (AMD EPYC), summing to 27 s.", "VASP, PBE relaxation, 3 runs (12 atoms): from 92 s (36 k-points, 5 steps) to 2.5 min (36 k-points, 7 steps) on 16 vCPUs (AMD EPYC), summing to 6.2 min.", "VASP, PBE single point with band energies (12 atoms, 72 k-points, bands at 140 k-points): 80 s on 16 vCPUs (AMD EPYC).", "Together these used 2.2 vCPU-hours."]}}